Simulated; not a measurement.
{"formula": "BaCoO3", "space_group": "C2", "property": "band gap", "method": {"name": "HSE06, without phonons or spin–orbit coupling", "program": "dft", "known_error": "In our tests on 44 magnetic insulators of 3d metals, HSE06 missed the measured gap, mostly an edge of absorption, by 0.7 eV on average, and was usually too wide."}, "notes": ["The least direct gap is taken within one spin.", "HSE06's band edges were sought on its k-mesh, at points where the ground state's bands lie at or near their edges, and where its own levels pointed to a narrower gap. So a place that symmetry doesn't fix is usually taken from those bands, and is only rough.", "Coordinates of k are in the reciprocal axes of the conventional cell.", "The remaining notes are on the crystal's structure and ground state.", "r²SCAN+U can choose the wrong magnetic order, or give one to a crystal that really has none.", "With a U, an order of the d orbitals can distort a crystal far more than it really does."], "caution": "Some of these results are doubtful; see the notes after them.", "structure": {"cell": {"a": 9.742, "b": 5.661, "c": 7.618, "beta": 114.44}, "sites": [["Ba", "2a", 0, 0, 0], ["Ba", "4c", 0.2207, 0.0027, 0.663], ["Co", "2b", 0, 0.5053, 0.5], ["Co", "4c", 0.1179, 0.5072, 0.8544], ["O", "2a", 0, 0.4899, 0], ["O", "4c", 0.0137, 0.7227, 0.3247], ["O", "4c", 0.0152, 0.2885, 0.3279], ["O", "4c", 0.2051, 0.5025, 0.6789], ["O", "4c", 0.2492, 0.2304, 0.9942]], "relaxed_in": "r²SCAN+U (U = 2.3 eV on Co)", "starting_structure": "a calculated one from the Open Quantum Materials Database"}, "values": {"band_gap_eV": 2.03, "gap_type": "between opposite spins", "valence_top_at": "Γ", "conduction_bottom_at": "near k = (0.01, 0.69, −0.03)", "least_direct_gap_eV": 2.22, "least_direct_gap_at": "Γ", "sizes_of_the_largest_moments_within_atomic_spheres_μB": {"Co": 1, "O": 0.12}}, "measured": ["Measured on BaCoO3 (hexagonal, chains of face-sharing CoO6 octahedra, P63/mmc): ordered moment 0.53 μB (for Co, neutron powder diffraction)."], "ground_state": {"method": "r²SCAN+U", "program": "dft", "energy_above_hull_meV_per_atom": 46, "band_gap_eV": 0.91, "magnetic_order": "ferrimagnetic"}, "notes_on_the_results": {"notes": ["Those differ slightly, which adds to the error of any difference between the runs, and can by itself fail a check.", "The valence top is in the minority spin, and the conduction bottom in the other.", "HSE06's result is from a start with the d or f orbitals filled another way.", "From the usual start a spin shrank or turned over, and the run ended 1 meV per atom higher, with no atom moved.", "The remaining notes are on the crystal's structure and ground state.", "The crystal's relaxation began in space group R-3m with 15 atoms in the primitive cell, and didn't keep that symmetry.", "The crystal lies 46 meV per atom above another structure of this formula, one from the Materials Project in space group P6_3/mmc."]}, "run_times": {"this_property": ["HSE06 single point with band energies (15 atoms, 45 k-points, bands at 8 k-points, spin-polarised): 12 min on 16 vCPUs (Intel Xeon).", "PBEsol+U single point, 2 runs (15 atoms, 15 k-points, spin-polarised): 6 to 9 s each on 4 vCPUs (Intel Xeon).", "PBEsol+U search for the lowest filling of the orbitals (15 atoms, 15 k-points, spin-polarised, light settings): 4.2 min on 4 vCPUs (Intel Xeon).", "HSE06 single point with band energies (15 atoms, 45 k-points, bands at 8 k-points, spin-polarised): 85 s on 16 vCPUs (Intel Xeon).", "Together these used 3.7 vCPU-hours."]}}